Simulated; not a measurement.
{"formula": "HfTaW", "space_group": "Imma", "property": "Bader charges", "method": {"name": "r²SCAN, with Bader's analysis of the density", "program": "our DFT code", "known_error": "In our tests on over 100 crystals, our DFT code's and VASP's mean charges of an element differed by 0.01 e in the median, and by about 0.3 e at most, in perchlorates, where our DFT code's match a calculation with all the electrons."}, "notes": ["A Bader charge is not an oxidation state: in a salt it's usually smaller, and in an alloy it also counts how the atoms share the space.", "Our own script averages the atoms' charges, and gives any maximum of the density on a bond between two like atoms of a non-metal or metalloid to those atoms.", "Electrons between the atoms, as in an electride, count as an atom's unless the density has a maximum there.", "The values leave out spin–orbit coupling."], "values": {"mean_charges_e": {"Hf": 1.37, "Ta": -0.13, "W": -1.25}, "mean_basin_volumes_Å3": {"Hf": 15.4, "Ta": 18.9, "W": 22.5}}, "structure": {"cell": {"a": 5.351, "b": 5.551, "c": 7.654}, "sites": [["Hf", "4e", 0, 0.25, 0.6238], ["Ta", "4a", 0, 0, 0], ["W", "4c", 0.25, 0.25, 0.25]], "relaxed_in": "r²SCAN", "starting_structure": "a calculated one from the Alexandria database"}, "ground_state": {"method": "r²SCAN", "program": "our DFT code", "energy_above_hull_meV_per_atom": 14, "magnetic_order": "none"}, "run_times": {"this_property": ["Our DFT code, r²SCAN single point with Bader charges (6 atoms, 9×9×9 k-mesh): 31 s on 4 vCPUs (AMD EPYC)."]}}